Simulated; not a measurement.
{"formula": "Ba4CaCu2Fe4F28", "space_group": "C2", "property": "relaxed structure and formation energy", "method": {"name": "r²SCAN+U (U = 2.5 eV on Fe)", "program": "dft", "known_error": "On oxides and halides with a U in our tests, it missed measured formation enthalpies by 0.03 eV per atom and volumes by 1% on average. Its competing phases and elements may have used any of our builds. Put on one zero, their energies agreed within 0.13 meV per atom in nine of ten, but about one magnetic run in fifty ended in another state."}, "notes": ["The hull is built from a list of measured and predicted phases of these elements, in the same method. Most of those were relaxed by a learned potential and then loosely by DFT, which in a few left the potential's cell as it was.", "The energies of the metals with a U, and of O₂, F₂ and Cl₂, each have a shift that is fitted to measured formation enthalpies.", "In our tests on fluorides of Cr and Co, the method favoured the metal's higher valence by about 0.2 eV per metal atom, which bears on the energy above the hull.", "A label such as Ba1 counts that element's sites, in the structure's order.", "Its gap is called direct or indirect in the zone of the magnetic cell, which is twice as large as the crystal's primitive cell and folds its bands.", "In our tests on five chlorides and bromides, the gap in r²SCAN with a U was up to 1.5 eV too narrow. We have tested no fluoride, whose gap may be several eV too narrow.", "r²SCAN+U can choose the wrong magnetic order, or give one to a crystal that really has none."], "caution": "Some of these results are doubtful; see the notes after them.", "values": {"formation_energy_eV_per_atom": -3.047, "energy_above_hull_meV_per_atom": 46, "band_gap_eV": 0.81, "gap_is_direct": false, "least_direct_gap_eV": 0.82, "density_g_per_cm3": 4.49, "volume_Å3_per_atom": 13.95, "magnetic_order": "antiferromagnetic", "kind_of_order_is_decided_in_this_method": true, "net_moment_μB_per_formula_unit": 0.0, "dimensions_of_bonding": 3, "is_polar": true, "nearest_neighbours_Å": {"Cu–F": 1.77, "Fe–F": 1.83, "Ca–F": 2.27, "Ba–F": 2.52}, "neighbours": {"Ba1": "12 F at 2.52 to 3.37 Å [1 more F at 3.56 Å]", "Ba2": "12 F at 2.66 to 3.16 Å [distorted BaF₁₂ anticuboctahedron; 2 more F at 3.77 to 3.83 Å]", "Ca": "8 F at 2.27 to 2.49 Å", "Cu": "6 F at 1.77 to 2.09 Å [CuF₆ octahedron, uneven bonds, angles 84 to 97°]", "Fe1 and Fe2": "6 F at 1.83 to 2.06 Å [FeF₆ octahedron, uneven bonds, angles 79 to 104°]", "F1": "1 Fe at 1.83 Å and 1 Ba at 2.52 Å", "F2": "1 Fe at 1.90 Å, 1 Ca at 2.35 Å and 1 Ba at 2.66 Å", "F3": "1 Cu at 1.84 Å, 1 Ca at 2.27 Å and 1 Ba at 2.90 Å", "F4": "1 Cu at 1.77 Å and 1 Ba at 2.92 Å", "F5 and F6": "1 Cu at 1.89 to 1.93 Å, 1 Fe at 1.95 to 2.06 Å (Cu–F–Fe 135°) and 1 Ba at 2.87 to 2.95 Å", "F7 and F11": "1 Fe at 1.92 to 1.95 Å, 1 Ca at 2.36 to 2.49 Å and 2 Ba at 2.82 to 3.16 Å", "F8 and F12": "1 Fe at 1.87 to 1.90 Å and 2 Ba at 2.62 to 2.95 Å", "F9": "1 Cu at 2.00 Å, 1 Fe at 2.03 Å (Cu–F–Fe 134°) and 2 Ba at 2.84 and 3.27 Å", "F10": "1 Fe at 1.97 Å, 1 Cu at 2.09 Å (Fe–F–Cu 133°) and 2 Ba at 2.92 and 3.17 Å", "F13": "1 Fe at 1.97 Å and 3 Ba (1 at 2.68, 1 at 3.00 and 1 at 3.04 Å)", "F14": "1 Fe at 1.91 Å and 3 Ba (1 at 2.80, 1 at 2.82 and 1 at 3.37 Å)"}, "shortest_distances_of_other_pairs_Å": {"Ca–Fe": 3.35, "Cu–Fe": 3.58, "Ba–Fe": 3.62, "Ca–Cu": 3.72, "Ba–Cu": 3.97}, "lowest_mixture_of_other_formulas": [{"formula": "Ba3Cu2F12", "space_group": "Pnnm", "share_of_atoms": 0.436, "formation_energy_eV_per_atom": -3.098, "structure_is_by_analogy": true}, {"formula": "FeF3", "space_group": "R-3c", "share_of_atoms": 0.308, "formation_energy_eV_per_atom": -2.638, "structure_is_from": "the Materials Project"}, {"formula": "BaFeF5", "space_group": "P2_1/c", "share_of_atoms": 0.179, "formation_energy_eV_per_atom": -3.359, "structure_is_from": "the Materials Project"}, {"formula": "CaF2", "space_group": "Fm-3m", "share_of_atoms": 0.077, "formation_energy_eV_per_atom": -4.259, "structure_is_from": "the Materials Project"}], "energy_above_that_mixture_meV_per_atom": 46}, "structure": {"cell": {"a": 13.804, "b": 5.347, "c": 14.753, "beta": 91.68}, "sites": [["Ba", "4c", 0.1942, 0, 0.3797], ["Ba", "4c", 0.1924, 0.0808, 0.8615], ["Ca", "2a", 0, 0.6115, 0], ["Cu", "4c", -0.0058, 0.5308, 0.7496], ["Fe", "4c", 0.1118, 0.0219, 0.6214], ["Fe", "4c", 0.1183, 0.0485, 0.1222], ["F", "4c", 0.017, 0.0639, 0.4084], ["F", "4c", 0.013, 0.9711, 0.9099], ["F", "4c", 0.0503, 0.4798, 0.8631], ["F", "4c", 0.0643, 0.5729, 0.3573], ["F", "4c", 0.0711, 0.8178, 0.7325], ["F", "4c", 0.0853, 0.2421, 0.2286], ["F", "4c", 0.1249, 0.3293, 0.0419], ["F", "4c", 0.1484, 0.7495, 0.5511], ["F", "4c", 0.1029, 0.316, 0.7078], ["F", "4c", 0.1175, 0.7443, 0.1977], ["F", "4c", 0.1586, 0.8261, 0.0251], ["F", "4c", 0.1714, 0.2332, 0.5361], ["F", "4c", 0.237, 0.9964, 0.6887], ["F", "4c", 0.2505, 0.0834, 0.1613]], "relaxed_in": "r²SCAN+U (U = 2.5 eV on Fe)", "before_relaxation": {"source": "a calculated one from the Materials Project", "space_group": "C2", "cell": {"a": 14.176, "b": 5.473, "c": 15.195, "beta": 90.67}, "sites": [["Ba", "4c", 0.1848, 0, 0.3836], ["Ba", "4c", 0.1909, 0.13, 0.8655], ["Ca", "2a", 0, 0.6509, 0], ["Cu", "4c", 0.0005, 0.5588, 0.7505], ["Fe", "4c", 0.1193, 0.041, 0.6199], ["Fe", "4c", 0.1203, 0.0908, 0.1228], ["F", "4c", 0.0068, 0.117, 0.3988], ["F", "4c", 0.0088, 0.991, 0.9047], ["F", "4c", 0.0518, 0.507, 0.8609], ["F", "4c", 0.0523, 0.6101, 0.3539], ["F", "4c", 0.0776, 0.8269, 0.7333], ["F", "4c", 0.0801, 0.2916, 0.2283], ["F", "4c", 0.1159, 0.362, 0.039], ["F", "4c", 0.1295, 0.7759, 0.5415], ["F", "4c", 0.1329, 0.3094, 0.7094], ["F", "4c", 0.1378, 0.8132, 0.2029], ["F", "4c", 0.159, 0.8687, 0.0264], ["F", "4c", 0.1757, 0.2529, 0.5331], ["F", "4c", 0.2461, 0.9573, 0.6669], ["F", "4c", 0.25, 0.1648, 0.1491]]}}, "notes_on_the_results": {"notes": ["DFT reaches this structure both by itself and after a learned potential has taken the relaxation's first steps. No distortion of lower symmetry was looked for, except any that an order of spins or orbitals brings, so the crystal may be unstable against one.", "The crystal's relaxation moved far from the starting structure.", "Through its 12 F, Ba1 shares faces with 1 Ba and 2 Fe, edges with 3 Ba, 1 Cu and 2 Fe, and corners with 2 Ba, 2 Cu and 1 Fe. Through its 12 F, Ba2 shares faces with 1 Ba and 2 Fe, edges with 3 Ba, 3 Ca, 1 Cu and 2 Fe, and corners with 2 Ba, 2 Cu and 1 Fe. Through its 8 F, Ca shares edges with 6 Ba and 2 Fe, and corners with 2 Cu and 2 Fe. Through its 6 F, Cu shares edges with 2 Ba, and corners with 4 Ba, 1 Ca and 4 Fe. Through its 6 F, Fe1 shares faces with 2 Ba, edges with 2 Ba, and corners with 1 Ba and 2 Cu. Through its 6 F, Fe2 shares faces with 2 Ba, edges with 2 Ba and 1 Ca, and corners with 1 Ba, 1 Ca and 2 Cu.", "The formation energy is relative to bcc Ba, fcc Ca, fcc Cu, Fe's fitted energy and F₂'s fitted energy.", "No other structure of this formula was found to lie lower.", "Occupations of the d shells' natural orbitals, out of 1 for each spin, with U = 2.5 eV on Fe: Fe1, majority 0.99 × 3, 0.98 × 2 and minority 0.21, 0.19, 0.11, 0.09, 0.08; Fe2, majority 1.00, 0.99 × 4 and minority 0.22, 0.20, 0.09, 0.08 × 2."]}, "run_times": {"relaxation_and_ground_state": ["The learned potential PET-OMat, first guess at the structure, which DFT may not use (39 atoms): 14 s on 4 vCPUs (Intel Xeon).", "r²SCAN+U single point, 32 runs: from 16 s (39 atoms, 24 k-points, light settings) to 3.4 min (78 atoms, 48 k-points, spin-polarised) on 16 vCPUs (AMD EPYC), summing to 28 min.", "r²SCAN+U search for the lowest filling of the orbitals, 2 runs (39 atoms, spin-polarised, light settings): 5.0 min (5 k-points) and 5.5 min (9 k-points) on 4 vCPUs (AMD EPYC).", "r²SCAN+U relaxation, 3 runs (spin-polarised): from 79 s (39 atoms, 24 k-points, 8 steps) to 4.0 min (78 atoms, 24 k-points, 8 steps) on 16 vCPUs (AMD EPYC), summing to 8.0 min.", "r²SCAN+U single point with band energies, 2 runs (78 atoms, 48 k-points, spin-polarised): 9.0 min (bands at 110 k-points) and 10 min (bands at 52 k-points) on 16 vCPUs (AMD EPYC).", "Together these used 16 vCPU-hours."]}}